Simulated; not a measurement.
{"formula": "Cs2CaYbAs2", "space_group": "P-4m2", "property": "Bader charges", "method": {"name": "r²SCAN+rVV10, with Bader's analysis of the density", "program": "our DFT code", "known_error": "In our tests on over 100 crystals, our DFT code's and VASP's mean charges of an element differed by 0.01 e in the median, and by about 0.3 e at most, in perchlorates, where our DFT code's match a calculation with all the electrons."}, "notes": ["A Bader charge is not an oxidation state: in a salt it's usually smaller, and in an alloy it also counts how the atoms share the space.", "Our own script averages the atoms' charges, and gives any maximum of the density on a bond between two like atoms of a non-metal or metalloid to those atoms.", "Electrons between the atoms, as in an electride, count as an atom's unless the density has a maximum there.", "The values leave out spin–orbit coupling.", "The remaining notes are on the crystal's structure and ground state.", "r²SCAN binds trivalent Yb too weakly, by about 0.6 eV for each Yb atom beyond its usual error, and divalent YbCl₂ by 0.4, in our tests against measurement."], "caution": "The crystal's structure or ground state is in some doubt; see the notes after the results.", "values": {"mean_charges_e": {"Cs": 0.66, "Ca": 1.37, "Yb": 1.31, "As": -2.0}, "mean_basin_volumes_Å3": {"Cs": 41.7, "Ca": 15.5, "Yb": 20.2, "As": 48.1}}, "structure": {"cell": {"a": 5.116, "c": 8.222}, "sites": [["Cs", "2g", 0, 0.5, 0.3747], ["Ca", "1a", 0, 0, 0], ["Yb", "1b", 0.5, 0.5, 0], ["As", "2g", 0, 0.5, 0.8237]], "relaxed_in": "r²SCAN+rVV10", "starting_structure": "a calculated one from the Open Quantum Materials Database"}, "ground_state": {"method": "r²SCAN+rVV10", "program": "our DFT code", "energy_above_hull_meV_per_atom": 6, "magnetic_order": "none"}, "notes_on_the_results": {"notes": ["The remaining notes are on the crystal's structure and ground state.", "r²SCAN puts ytterbium's filled 4f states too high, which often closes a gap. In that functional the crystal's electrons nearly fill whole bands, so the real one may well be a semiconductor.", "Spin–orbit coupling takes the ground state's density of states at the Fermi level from 0.22 to 6.60 per eV per atom. So large a change may come from a sharp peak, and is then unreliable."]}, "run_times": {"this_property": ["Our DFT code, r²SCAN+rVV10 single point with Bader charges (6 atoms, 392 k-points): 48 s on 4 vCPUs (Intel Xeon)."]}}